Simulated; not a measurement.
{"formula": "CuNiS2", "space_group": "Pmn2_1", "property": "orbital make-up of the electronic states", "method": {"name": "r²SCAN, with Löwdin's projections of the states", "program": "our DFT code", "known_error": "In our tests on 61 crystals, our DFT code and VASP agreed within 0.05 eV on a centre and 1 point on a share nine times in ten, but another choice of orbitals often changes a share by 10 to 60% of itself, and typically moves a centre by 0.1 eV, or by 0.3 for an early metal's d and 0.7 for a metal's p."}, "notes": ["Our DFT code projects the states on free atoms' orbitals, made orthogonal by Löwdin's method, and our own script averages over energy, so counts and shares are approximate.", "A shell's centre is the mean energy of the middle 80% of its filled states, over all its element's atoms, and its marks are the means around their 10% and 90% points. Its count includes its share of the bonds, so a formally empty shell has one too.", "Energies are from the Fermi level, and states are counted down to −12 eV, or −17 for S 3p. A shell may have gaps between its marks, so its centre is a mean and needn't be a level. Weight in a distant band can pull a mark far out, and the centre too.", "Densities of states are of both spins, and are converged to about 5%, except beside narrow peaks and in dips. Those at the Fermi level are averaged over about 0.1 eV, so beside a steep edge they take in its tail.", "The rest of the states lies in shells that aren't named, such as most elements' outer s, or in no orbital, as between the atoms. Most metals' empty p shells aren't projected on, so their neighbours' counts and shares take in part of that weight."], "values": {"filled_shells": {"Cu 3d": {"electrons_per_atom": 9.6, "centre_eV": -2.55, "lower_mark_eV": -4.5, "upper_mark_eV": -1.1}, "Ni 3d": {"electrons_per_atom": 8.6, "centre_eV": -2.36, "lower_mark_eV": -4.7, "upper_mark_eV": -0.9}, "S 3p": {"electrons_per_atom": 4.7, "centre_eV": -4.27, "lower_mark_eV": -6.5, "upper_mark_eV": -0.9}}, "states_at_the_fermi_level_per_eV_per_atom": 0.37, "mean_states_per_eV_per_atom_in_ranges_from_the_fermi_level": {"−1.5 to 0 eV": 0.87, "−0.3 to 0 eV": 0.41, "0 to 0.3 eV": 0.35, "0 to 1.5 eV": 0.48}, "shares_at_the_fermi_level_percent": {"Ni 3d": 41, "S 3p": 39, "Cu 3d": 13, "the rest": 7}, "states_at_the_fermi_level_per_eV_per_atom_of_its_element": {"Cu 3d": 0.2, "Ni 3d": 0.6, "S 3p": 0.28}}, "structure": {"cell": {"a": 3.312, "b": 6.245, "c": 5.867}, "sites": [["Cu", "2a", 0, 0.1004, 0], ["Ni", "2a", 0, 0.6712, 0.0454], ["S", "2a", 0, 0.1381, 0.3777], ["S", "2a", 0, 0.3993, 0.789]], "relaxed_in": "r²SCAN", "starting_structure": "a calculated one from the Alexandria database"}, "ground_state": {"method": "r²SCAN", "program": "our DFT code", "energy_above_hull_meV_per_atom": 15, "magnetic_order": "none"}, "notes_on_the_results": {"notes": ["Within 1.5 eV of the Fermi level the density of states, per eV and atom and averaged over about 0.1 eV, is highest (1.14) at −1.30 eV. It stays above half of that from −2.98 to −0.28 eV, which reaches beyond those 1.5 eV. Within 1.5 eV of the Fermi level it is lowest (0.27) at the upper end of that range."]}, "run_times": {"this_property": ["Our DFT code, r²SCAN single point with density of states (8 atoms, 396 k-points, 2,420-point k-mesh for the density of states): 29 s on 16 vCPUs (AMD EPYC)."]}}